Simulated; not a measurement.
{"series": "A film of tetragonal (P4mm) BaTiO₃ (001), ending in BaO, at the polar bulk's lattice, between RuO₂-ended SrRuO₃(001) electrodes", "what_changes": "the film's thickness", "about": "These values are gathered from the members' own records, and the series may have further members that aren't given here. A pair of members is compared in the methods that have both. The methods disagree on it if two put it in opposite orders, each by more than any stated margin, and it's otherwise too close to tell if one is within that margin. Signs are counted likewise. A percentage is null where the mean size is within the margin. Agreement between methods doesn't show that they're right.", "quantities": [{"quantity": "the upward polarisation in the film's middle, as a share of the bulk's at the same strain, after relaxing from the upward state", "methods_and_checks": ["Each is a shorted, periodic stack at 0 K, relaxed in r²SCAN+rVV10 in VASP from one domain, with interfaces that the learned potential PET-MAD proposed. The other methods are single points on that structure. The electrodes are strained onto the film, by amounts and in cells that can differ between members. An alloy is one ordered arrangement. A stack with an electrode of pure Fe, Co or Ni has collinear spin, and any other has no spin, even if it's magnetic. The barriers' changes on switching also miss our mark. Eight are a mean of 0.7 eV (130%) from measured ones, which is worse than guessing no change. SrRuO₃'s screening length on BaTiO₃ is 2.1 and 3.4 times two measured ones. An electrode twice as thick moved two stacks' changes by 0.05 eV (14 and 10%). Faces of nearly the same energy can have very different barriers, and the search can miss a lower one. Between HfO₂, Hf₀.₅Zr₀.₅O₂ and ZrO₂ on one electrode, beyond the usual shift between those films, 30% of the barriers differed by over 0.25 eV (14% of their mean), and the worst by 2.5 eV, which can reverse the change on switching. So such a difference may come from the face that was found, and not from the film or electrode."], "members": [{"member": "9 cation planes", "note": "Polarised upwards: Its middle lost most of its polarisation across the film. It has doubts on spin and its thinness.", "r²SCAN+rVV10": 0.06}, {"member": "13 cation planes", "note": "It has doubts on spin and a band edge that may pin a lower method.", "r²SCAN+rVV10": 0.43}, {"member": "17 cation planes", "note": "It has doubts on spin and a band edge that may pin a lower method.", "r²SCAN+rVV10": 0.62}, {"member": "21 cation planes", "note": "It has doubts on spin and carriers that may spill into the film in r²SCAN+rVV10.", "r²SCAN+rVV10": 0.72}, {"member": "25 cation planes", "note": "It has doubts on spin and carriers that may spill into the film in r²SCAN+rVV10.", "r²SCAN+rVV10": 0.77}]}, {"quantity": "the electron barrier at the top electrode, with the polarisation pointing towards it, with HSE06's band edges, in eV", "methods_and_checks": ["Each is a shorted, periodic stack at 0 K, relaxed in r²SCAN+rVV10 in VASP from one domain, with interfaces that the learned potential PET-MAD proposed. The other methods are single points on that structure. The electrodes are strained onto the film, by amounts and in cells that can differ between members. An alloy is one ordered arrangement. A stack with an electrode of pure Fe, Co or Ni has collinear spin, and any other has no spin, even if it's magnetic. A barrier is the distance from the Fermi level to the film's band edge, extrapolated to its outermost cations along the straight line of the electrostatic potential at its middle's atoms, whose slope is the field. In a polar (001) fluorite that line is fitted with a tail from each face, which falls to 31% a plane, so its field is the one that the middle would have without the faces' distortions. The values with HSE06's edges are r²SCAN+rVV10's, moved by HSE06's shift of the edge in the film's bulk, so for one bulk their changes are r²SCAN+rVV10's own. These ideal interfaces miss our marks against measured ones, which are rough, oxidised and full of defects. Our 52 barriers with HSE06's edges are a mean of 0.6 eV (28%) off, counting three that we couldn't calculate as wholly wrong, and their changes between electrodes 0.47 eV (94%), with 71% of signs right. In GaN the Fermi level always came out too near the valence band, by up to 1.2 eV. In our own tests, HSE06 in the whole stack differed from its edges alone by a mean of 0.15 eV, and by up to 0.7 (25%). An electrode twice as thick moved two stacks' barriers by up to 0.07 eV (3%), and Quantum ESPRESSO matched VASP's PBEsol barriers to a mean of 0.01 eV (under 1%). Faces of nearly the same energy can have very different barriers, and the search can miss a lower one. Between HfO₂, Hf₀.₅Zr₀.₅O₂ and ZrO₂ on one electrode, beyond the usual shift between those films, 30% of the barriers differed by over 0.25 eV (14% of their mean), and the worst by 2.5 eV, which can reverse the change on switching. So such a difference may come from the face that was found, and not from the film or electrode."], "members": [{"member": "13 cation planes", "note": "It has doubts on spin and a band edge that may pin a lower method.", "HSE06's edges on r²SCAN+rVV10's line-up": 0.82}, {"member": "17 cation planes", "note": "It has doubts on spin and a band edge that may pin a lower method.", "HSE06's edges on r²SCAN+rVV10's line-up": 0.71}, {"member": "21 cation planes", "note": "It has doubts on spin and carriers that may spill into the film in r²SCAN+rVV10.", "HSE06's edges on r²SCAN+rVV10's line-up": 0.66}, {"member": "25 cation planes", "note": "It has doubts on spin and carriers that may spill into the film in r²SCAN+rVV10.", "HSE06's edges on r²SCAN+rVV10's line-up": 0.62}]}, {"quantity": "the electron barrier at the top electrode, with the polarisation pointing towards it, in eV", "methods_and_checks": ["Each is a shorted, periodic stack at 0 K, relaxed in r²SCAN+rVV10 in VASP from one domain, with interfaces that the learned potential PET-MAD proposed. The other methods are single points on that structure. The electrodes are strained onto the film, by amounts and in cells that can differ between members. An alloy is one ordered arrangement. A stack with an electrode of pure Fe, Co or Ni has collinear spin, and any other has no spin, even if it's magnetic. A barrier is the distance from the Fermi level to the film's band edge, extrapolated to its outermost cations along the straight line of the electrostatic potential at its middle's atoms, whose slope is the field. In a polar (001) fluorite that line is fitted with a tail from each face, which falls to 31% a plane, so its field is the one that the middle would have without the faces' distortions. These ideal interfaces miss our marks against measured ones, which are rough, oxidised and full of defects. Our 52 barriers with HSE06's edges are a mean of 0.6 eV (28%) off, counting three that we couldn't calculate as wholly wrong, and their changes between electrodes 0.47 eV (94%), with 71% of signs right. In GaN the Fermi level always came out too near the valence band, by up to 1.2 eV. In our own tests, HSE06 in the whole stack differed from its edges alone by a mean of 0.15 eV, and by up to 0.7 (25%). An electrode twice as thick moved two stacks' barriers by up to 0.07 eV (3%), and Quantum ESPRESSO matched VASP's PBEsol barriers to a mean of 0.01 eV (under 1%). Faces of nearly the same energy can have very different barriers, and the search can miss a lower one. Between HfO₂, Hf₀.₅Zr₀.₅O₂ and ZrO₂ on one electrode, beyond the usual shift between those films, 30% of the barriers differed by over 0.25 eV (14% of their mean), and the worst by 2.5 eV, which can reverse the change on switching. So such a difference may come from the face that was found, and not from the film or electrode."], "members": [{"member": "13 cation planes", "note": "It has doubts on spin and a band edge that may pin a lower method.", "r²SCAN+rVV10": 0.43, "PBEsol": 0.19, "LDA": 0.15, "RPBE": 0.25, "TASK": 0.57}, {"member": "17 cation planes", "note": "It has doubts on spin and a band edge that may pin a lower method.", "r²SCAN+rVV10": 0.31, "PBEsol": 0.1, "LDA": 0.05, "RPBE": 0.15, "TASK": 0.44}, {"member": "21 cation planes", "note": "It has doubts on spin and carriers that may spill into the film in r²SCAN+rVV10.", "r²SCAN+rVV10": 0.27, "PBEsol": 0.05, "LDA": 0.01, "RPBE": 0.11, "TASK": 0.39}, {"member": "25 cation planes", "note": "It has doubts on spin and carriers that may spill into the film in r²SCAN+rVV10.", "r²SCAN+rVV10": 0.23, "PBEsol": 0.02, "LDA": -0.02, "RPBE": 0.07, "TASK": 0.34}], "agreement": {"margin": 0.05, "all methods": {"on_each_member's_sign": {"agree": 1, "disagree": 0, "too_close_to_tell": 3}, "on_each_pair's_order": {"agree": 4, "disagree": 0, "too_close_to_tell": 2}}, "PBEsol against r²SCAN+rVV10": {"on_each_member's_sign": {"agree": 2, "disagree": 0, "too_close_to_tell": 2}, "on_each_pair's_order": {"agree": 4, "disagree": 0, "too_close_to_tell": 2}, "mean_difference": -0.22, "mean_absolute_difference_as_percent_of_the_mean_size": 71.0, "mean_absolute_difference_in_changes_between_members_as_percent_of_their_mean_size": 15.6}, "LDA against r²SCAN+rVV10": {"on_each_member's_sign": {"agree": 1, "disagree": 0, "too_close_to_tell": 3}, "on_each_pair's_order": {"agree": 4, "disagree": 0, "too_close_to_tell": 2}, "mean_difference": -0.263, "mean_absolute_difference_as_percent_of_the_mean_size": 84.7, "mean_absolute_difference_in_changes_between_members_as_percent_of_their_mean_size": 14.1}, "RPBE against r²SCAN+rVV10": {"on_each_member's_sign": {"agree": 4, "disagree": 0}, "on_each_pair's_order": {"agree": 4, "disagree": 0, "too_close_to_tell": 2}, "mean_difference": -0.165, "mean_absolute_difference_as_percent_of_the_mean_size": 53.2, "mean_absolute_difference_in_changes_between_members_as_percent_of_their_mean_size": 9.4}, "TASK against r²SCAN+rVV10": {"on_each_member's_sign": {"agree": 4, "disagree": 0}, "on_each_pair's_order": {"agree": 4, "disagree": 0, "too_close_to_tell": 2}, "mean_difference": 0.125, "mean_absolute_difference_as_percent_of_the_mean_size": 40.3, "mean_absolute_difference_in_changes_between_members_as_percent_of_their_mean_size": 15.6}}}, {"quantity": "the electron barrier at the top electrode, with the polarisation pointing away from it, with HSE06's band edges, in eV", "methods_and_checks": ["Each is a shorted, periodic stack at 0 K, relaxed in r²SCAN+rVV10 in VASP from one domain, with interfaces that the learned potential PET-MAD proposed. The other methods are single points on that structure. The electrodes are strained onto the film, by amounts and in cells that can differ between members. An alloy is one ordered arrangement. A stack with an electrode of pure Fe, Co or Ni has collinear spin, and any other has no spin, even if it's magnetic. A barrier is the distance from the Fermi level to the film's band edge, extrapolated to its outermost cations along the straight line of the electrostatic potential at its middle's atoms, whose slope is the field. In a polar (001) fluorite that line is fitted with a tail from each face, which falls to 31% a plane, so its field is the one that the middle would have without the faces' distortions. The values with HSE06's edges are r²SCAN+rVV10's, moved by HSE06's shift of the edge in the film's bulk, so for one bulk their changes are r²SCAN+rVV10's own. These ideal interfaces miss our marks against measured ones, which are rough, oxidised and full of defects. Our 52 barriers with HSE06's edges are a mean of 0.6 eV (28%) off, counting three that we couldn't calculate as wholly wrong, and their changes between electrodes 0.47 eV (94%), with 71% of signs right. In GaN the Fermi level always came out too near the valence band, by up to 1.2 eV. In our own tests, HSE06 in the whole stack differed from its edges alone by a mean of 0.15 eV, and by up to 0.7 (25%). An electrode twice as thick moved two stacks' barriers by up to 0.07 eV (3%), and Quantum ESPRESSO matched VASP's PBEsol barriers to a mean of 0.01 eV (under 1%). Faces of nearly the same energy can have very different barriers, and the search can miss a lower one. Between HfO₂, Hf₀.₅Zr₀.₅O₂ and ZrO₂ on one electrode, beyond the usual shift between those films, 30% of the barriers differed by over 0.25 eV (14% of their mean), and the worst by 2.5 eV, which can reverse the change on switching. So such a difference may come from the face that was found, and not from the film or electrode."], "members": [{"member": "13 cation planes", "note": "It has doubts on spin and a band edge that may pin a lower method.", "HSE06's edges on r²SCAN+rVV10's line-up": 1.37}, {"member": "17 cation planes", "note": "It has doubts on spin and a band edge that may pin a lower method.", "HSE06's edges on r²SCAN+rVV10's line-up": 1.47}, {"member": "21 cation planes", "note": "It has doubts on spin and carriers that may spill into the film in r²SCAN+rVV10.", "HSE06's edges on r²SCAN+rVV10's line-up": 1.51}, {"member": "25 cation planes", "note": "It has doubts on spin and carriers that may spill into the film in r²SCAN+rVV10.", "HSE06's edges on r²SCAN+rVV10's line-up": 1.53}]}, {"quantity": "the electron barrier at the top electrode, with the polarisation pointing away from it, in eV", "methods_and_checks": ["Each is a shorted, periodic stack at 0 K, relaxed in r²SCAN+rVV10 in VASP from one domain, with interfaces that the learned potential PET-MAD proposed. The other methods are single points on that structure. The electrodes are strained onto the film, by amounts and in cells that can differ between members. An alloy is one ordered arrangement. A stack with an electrode of pure Fe, Co or Ni has collinear spin, and any other has no spin, even if it's magnetic. A barrier is the distance from the Fermi level to the film's band edge, extrapolated to its outermost cations along the straight line of the electrostatic potential at its middle's atoms, whose slope is the field. In a polar (001) fluorite that line is fitted with a tail from each face, which falls to 31% a plane, so its field is the one that the middle would have without the faces' distortions. These ideal interfaces miss our marks against measured ones, which are rough, oxidised and full of defects. Our 52 barriers with HSE06's edges are a mean of 0.6 eV (28%) off, counting three that we couldn't calculate as wholly wrong, and their changes between electrodes 0.47 eV (94%), with 71% of signs right. In GaN the Fermi level always came out too near the valence band, by up to 1.2 eV. In our own tests, HSE06 in the whole stack differed from its edges alone by a mean of 0.15 eV, and by up to 0.7 (25%). An electrode twice as thick moved two stacks' barriers by up to 0.07 eV (3%), and Quantum ESPRESSO matched VASP's PBEsol barriers to a mean of 0.01 eV (under 1%). Faces of nearly the same energy can have very different barriers, and the search can miss a lower one. Between HfO₂, Hf₀.₅Zr₀.₅O₂ and ZrO₂ on one electrode, beyond the usual shift between those films, 30% of the barriers differed by over 0.25 eV (14% of their mean), and the worst by 2.5 eV, which can reverse the change on switching. So such a difference may come from the face that was found, and not from the film or electrode."], "members": [{"member": "13 cation planes", "note": "It has doubts on spin and a band edge that may pin a lower method.", "r²SCAN+rVV10": 0.98, "PBEsol": 0.69, "LDA": 0.65, "RPBE": 0.77, "TASK": 1.17}, {"member": "17 cation planes", "note": "It has doubts on spin and a band edge that may pin a lower method.", "r²SCAN+rVV10": 1.07, "PBEsol": 0.78, "LDA": 0.74, "RPBE": 0.86, "TASK": 1.28}, {"member": "21 cation planes", "note": "It has doubts on spin and carriers that may spill into the film in r²SCAN+rVV10.", "r²SCAN+rVV10": 1.11, "PBEsol": 0.82, "LDA": 0.77, "RPBE": 0.89, "TASK": 1.33}, {"member": "25 cation planes", "note": "It has doubts on spin and carriers that may spill into the film in r²SCAN+rVV10.", "r²SCAN+rVV10": 1.14, "PBEsol": 0.84, "LDA": 0.79, "RPBE": 0.91, "TASK": 1.36}], "agreement": {"margin": 0.05, "all methods": {"on_each_member's_sign": {"agree": 4, "disagree": 0}, "on_each_pair's_order": {"agree": 3, "disagree": 0, "too_close_to_tell": 3}}, "PBEsol against r²SCAN+rVV10": {"on_each_member's_sign": {"agree": 4, "disagree": 0}, "on_each_pair's_order": {"agree": 4, "disagree": 0, "too_close_to_tell": 2}, "mean_difference": -0.293, "mean_absolute_difference_as_percent_of_the_mean_size": 27.2, "mean_absolute_difference_in_changes_between_members_as_percent_of_their_mean_size": 5.8}, "LDA against r²SCAN+rVV10": {"on_each_member's_sign": {"agree": 4, "disagree": 0}, "on_each_pair's_order": {"agree": 3, "disagree": 0, "too_close_to_tell": 3}, "mean_difference": -0.338, "mean_absolute_difference_as_percent_of_the_mean_size": 31.4, "mean_absolute_difference_in_changes_between_members_as_percent_of_their_mean_size": 13.5}, "RPBE against r²SCAN+rVV10": {"on_each_member's_sign": {"agree": 4, "disagree": 0}, "on_each_pair's_order": {"agree": 3, "disagree": 0, "too_close_to_tell": 3}, "mean_difference": -0.217, "mean_absolute_difference_as_percent_of_the_mean_size": 20.2, "mean_absolute_difference_in_changes_between_members_as_percent_of_their_mean_size": 13.5}, "TASK against r²SCAN+rVV10": {"on_each_member's_sign": {"agree": 4, "disagree": 0}, "on_each_pair's_order": {"agree": 4, "disagree": 0, "too_close_to_tell": 2}, "mean_difference": 0.21, "mean_absolute_difference_as_percent_of_the_mean_size": 19.5, "mean_absolute_difference_in_changes_between_members_as_percent_of_their_mean_size": 19.2}}}, {"quantity": "the top electrode's electron barrier with the polarisation pointing away from it, less that with it pointing towards it, in eV", "methods_and_checks": ["Each is a shorted, periodic stack at 0 K, relaxed in r²SCAN+rVV10 in VASP from one domain, with interfaces that the learned potential PET-MAD proposed. The other methods are single points on that structure. The electrodes are strained onto the film, by amounts and in cells that can differ between members. An alloy is one ordered arrangement. A stack with an electrode of pure Fe, Co or Ni has collinear spin, and any other has no spin, even if it's magnetic. A barrier is the distance from the Fermi level to the film's band edge, extrapolated to its outermost cations along the straight line of the electrostatic potential at its middle's atoms, whose slope is the field. In a polar (001) fluorite that line is fitted with a tail from each face, which falls to 31% a plane, so its field is the one that the middle would have without the faces' distortions. A cubic electrode on a perovskite starts from one registry in both polarities, and otherwise each polarity has its own lowest interfaces. A change in their bonding can outweigh the imperfect screening, and reverse the sign. The barriers' changes on switching also miss our mark. Eight are a mean of 0.7 eV (130%) from measured ones, which is worse than guessing no change. SrRuO₃'s screening length on BaTiO₃ is 2.1 and 3.4 times two measured ones. An electrode twice as thick moved two stacks' changes by 0.05 eV (14 and 10%). Faces of nearly the same energy can have very different barriers, and the search can miss a lower one. Between HfO₂, Hf₀.₅Zr₀.₅O₂ and ZrO₂ on one electrode, beyond the usual shift between those films, 30% of the barriers differed by over 0.25 eV (14% of their mean), and the worst by 2.5 eV, which can reverse the change on switching. So such a difference may come from the face that was found, and not from the film or electrode."], "members": [{"member": "13 cation planes", "note": "It has doubts on spin and a band edge that may pin a lower method.", "r²SCAN+rVV10": 0.55, "PBEsol": 0.49, "LDA": 0.5, "RPBE": 0.52, "TASK": 0.61}, {"member": "17 cation planes", "note": "It has doubts on spin and a band edge that may pin a lower method.", "r²SCAN+rVV10": 0.76, "PBEsol": 0.68, "LDA": 0.68, "RPBE": 0.7, "TASK": 0.84}, {"member": "21 cation planes", "note": "It has doubts on spin and carriers that may spill into the film in r²SCAN+rVV10.", "r²SCAN+rVV10": 0.85, "PBEsol": 0.76, "LDA": 0.76, "RPBE": 0.79, "TASK": 0.95}, {"member": "25 cation planes", "note": "It has doubts on spin and carriers that may spill into the film in r²SCAN+rVV10.", "r²SCAN+rVV10": 0.91, "PBEsol": 0.81, "LDA": 0.81, "RPBE": 0.84, "TASK": 1.02}], "agreement": {"margin": 0.05, "all methods": {"on_each_member's_sign": {"agree": 4, "disagree": 0}, "on_each_pair's_order": {"agree": 5, "disagree": 0, "too_close_to_tell": 1}}, "PBEsol against r²SCAN+rVV10": {"on_each_member's_sign": {"agree": 4, "disagree": 0}, "on_each_pair's_order": {"agree": 5, "disagree": 0, "too_close_to_tell": 1}, "mean_difference": -0.0825, "mean_absolute_difference_as_percent_of_the_mean_size": 10.7, "mean_absolute_difference_in_changes_between_members_as_percent_of_their_mean_size": 11.1}, "LDA against r²SCAN+rVV10": {"on_each_member's_sign": {"agree": 4, "disagree": 0}, "on_each_pair's_order": {"agree": 5, "disagree": 0, "too_close_to_tell": 1}, "mean_difference": -0.08, "mean_absolute_difference_as_percent_of_the_mean_size": 10.4, "mean_absolute_difference_in_changes_between_members_as_percent_of_their_mean_size": 13.7}, "RPBE against r²SCAN+rVV10": {"on_each_member's_sign": {"agree": 4, "disagree": 0}, "on_each_pair's_order": {"agree": 5, "disagree": 0, "too_close_to_tell": 1}, "mean_difference": -0.055, "mean_absolute_difference_as_percent_of_the_mean_size": 7.2, "mean_absolute_difference_in_changes_between_members_as_percent_of_their_mean_size": 10.3}, "TASK against r²SCAN+rVV10": {"on_each_member's_sign": {"agree": 4, "disagree": 0}, "on_each_pair's_order": {"agree": 6, "disagree": 0}, "mean_difference": 0.0875, "mean_absolute_difference_as_percent_of_the_mean_size": 11.4, "mean_absolute_difference_in_changes_between_members_as_percent_of_their_mean_size": 14.5}}}, {"quantity": "the top electrode's effective screening length, in Å", "methods_and_checks": ["Each is a shorted, periodic stack at 0 K, relaxed in r²SCAN+rVV10 in VASP from one domain, with interfaces that the learned potential PET-MAD proposed. The other methods are single points on that structure. The electrodes are strained onto the film, by amounts and in cells that can differ between members. An alloy is one ordered arrangement. A stack with an electrode of pure Fe, Co or Ni has collinear spin, and any other has no spin, even if it's magnetic. A barrier is the distance from the Fermi level to the film's band edge, extrapolated to its outermost cations along the straight line of the electrostatic potential at its middle's atoms, whose slope is the field. In a polar (001) fluorite that line is fitted with a tail from each face, which falls to 31% a plane, so its field is the one that the middle would have without the faces' distortions. The effective screening length is ε₀ times the barrier's change on switching, over the displacement field's. A cubic electrode on a perovskite starts from one registry in both polarities, and otherwise each polarity has its own lowest interfaces. A change in their bonding can outweigh the imperfect screening, and reverse the sign. The barriers' changes on switching also miss our mark. Eight are a mean of 0.7 eV (130%) from measured ones, which is worse than guessing no change. SrRuO₃'s screening length on BaTiO₃ is 2.1 and 3.4 times two measured ones. An electrode twice as thick moved two stacks' changes by 0.05 eV (14 and 10%). Faces of nearly the same energy can have very different barriers, and the search can miss a lower one. Between HfO₂, Hf₀.₅Zr₀.₅O₂ and ZrO₂ on one electrode, beyond the usual shift between those films, 30% of the barriers differed by over 0.25 eV (14% of their mean), and the worst by 2.5 eV, which can reverse the change on switching. So such a difference may come from the face that was found, and not from the film or electrode."], "members": [{"member": "13 cation planes", "note": "It has doubts on spin and a band edge that may pin a lower method.", "r²SCAN+rVV10": 0.178}, {"member": "17 cation planes", "note": "It has doubts on spin and a band edge that may pin a lower method.", "r²SCAN+rVV10": 0.168}, {"member": "21 cation planes", "note": "It has doubts on spin and carriers that may spill into the film in r²SCAN+rVV10.", "r²SCAN+rVV10": 0.158}, {"member": "25 cation planes", "note": "It has doubts on spin and carriers that may spill into the film in r²SCAN+rVV10.", "r²SCAN+rVV10": 0.157}]}, {"quantity": "the field along the polarisation, in MV/cm", "methods_and_checks": ["Each is a shorted, periodic stack at 0 K, relaxed in r²SCAN+rVV10 in VASP from one domain, with interfaces that the learned potential PET-MAD proposed. The other methods are single points on that structure. The electrodes are strained onto the film, by amounts and in cells that can differ between members. An alloy is one ordered arrangement. A stack with an electrode of pure Fe, Co or Ni has collinear spin, and any other has no spin, even if it's magnetic. A barrier is the distance from the Fermi level to the film's band edge, extrapolated to its outermost cations along the straight line of the electrostatic potential at its middle's atoms, whose slope is the field. In a polar (001) fluorite that line is fitted with a tail from each face, which falls to 31% a plane, so its field is the one that the middle would have without the faces' distortions. A cubic electrode on a perovskite starts from one registry in both polarities, and otherwise each polarity has its own lowest interfaces. A change in their bonding can outweigh the imperfect screening, and reverse the sign. The barriers' changes on switching also miss our mark. Eight are a mean of 0.7 eV (130%) from measured ones, which is worse than guessing no change. SrRuO₃'s screening length on BaTiO₃ is 2.1 and 3.4 times two measured ones. An electrode twice as thick moved two stacks' changes by 0.05 eV (14 and 10%). Faces of nearly the same energy can have very different barriers, and the search can miss a lower one. Between HfO₂, Hf₀.₅Zr₀.₅O₂ and ZrO₂ on one electrode, beyond the usual shift between those films, 30% of the barriers differed by over 0.25 eV (14% of their mean), and the worst by 2.5 eV, which can reverse the change on switching. So such a difference may come from the face that was found, and not from the film or electrode."], "members": [{"member": "13 cation planes", "note": "It has doubts on spin and a band edge that may pin a lower method.", "r²SCAN+rVV10": -2.27, "PBEsol": -2.05, "LDA": -2.09, "RPBE": -2.16, "TASK": -2.52}, {"member": "17 cation planes", "note": "It has doubts on spin and a band edge that may pin a lower method.", "r²SCAN+rVV10": -2.37, "PBEsol": -2.12, "LDA": -2.13, "RPBE": -2.19, "TASK": -2.62}, {"member": "21 cation planes", "note": "It has doubts on spin and carriers that may spill into the film in r²SCAN+rVV10.", "r²SCAN+rVV10": -2.1, "PBEsol": -1.89, "LDA": -1.89, "RPBE": -1.96, "TASK": -2.35}, {"member": "25 cation planes", "note": "It has doubts on spin and carriers that may spill into the film in r²SCAN+rVV10.", "r²SCAN+rVV10": -1.88, "PBEsol": -1.68, "LDA": -1.68, "RPBE": -1.74, "TASK": -2.1}], "agreement": {"margin": 0.3, "all methods": {"on_each_member's_sign": {"agree": 4, "disagree": 0}, "on_each_pair's_order": {"agree": 2, "disagree": 0, "too_close_to_tell": 4}}, "PBEsol against r²SCAN+rVV10": {"on_each_member's_sign": {"agree": 4, "disagree": 0}, "on_each_pair's_order": {"agree": 2, "disagree": 0, "too_close_to_tell": 4}, "mean_difference": 0.22, "mean_absolute_difference_as_percent_of_the_mean_size": 10.2, "mean_absolute_difference_in_changes_between_members_as_percent_of_their_mean_size": null}, "LDA against r²SCAN+rVV10": {"on_each_member's_sign": {"agree": 4, "disagree": 0}, "on_each_pair's_order": {"agree": 2, "disagree": 0, "too_close_to_tell": 4}, "mean_difference": 0.208, "mean_absolute_difference_as_percent_of_the_mean_size": 9.6, "mean_absolute_difference_in_changes_between_members_as_percent_of_their_mean_size": null}, "RPBE against r²SCAN+rVV10": {"on_each_member's_sign": {"agree": 4, "disagree": 0}, "on_each_pair's_order": {"agree": 2, "disagree": 0, "too_close_to_tell": 4}, "mean_difference": 0.143, "mean_absolute_difference_as_percent_of_the_mean_size": 6.6, "mean_absolute_difference_in_changes_between_members_as_percent_of_their_mean_size": null}, "TASK against r²SCAN+rVV10": {"on_each_member's_sign": {"agree": 4, "disagree": 0}, "on_each_pair's_order": {"agree": 2, "disagree": 0, "too_close_to_tell": 4}, "mean_difference": -0.243, "mean_absolute_difference_as_percent_of_the_mean_size": 11.3, "mean_absolute_difference_in_changes_between_members_as_percent_of_their_mean_size": null}}}]}